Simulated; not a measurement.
{"formula": "CsPbI2Cl", "space_group": "P4/mmm", "property": "effective masses", "method": {"name": "r²SCAN+rVV10 without spin–orbit coupling or phonons, as the bare bands' conductivity masses, averaged over each edge's carriers at 300 K", "program": "The DFT code and BoltzTraP2 26.3.1"}, "notes": ["A carrier's mass is the harmonic mean over directions.", "The distance to the next band is the least at one k-point, among the states within 0.1 eV of the edge.", "Spin–orbit coupling on its heavy atoms can change the masses markedly.", "The remaining notes are on the crystal's structure and ground state.", "Without spin–orbit coupling, the gap in r²SCAN+rVV10 of a compound of Pb, Bi or Po can be far wider than the real one, as it is in PbTe and Bi₂Te₃.", "With spin–orbit coupling a gap in r²SCAN+rVV10 is usually too narrow, so it needn't be nearer the real one than the gap without."], "caution": "Some of these results are doubtful; see the notes after them.", "structure": {"cell": {"a": 6.31, "c": 5.592}, "sites": [["Cs", "1a", 0, 0, 0], ["Pb", "1d", 0.5, 0.5, 0.5], ["I", "2e", 0, 0.5, 0.5], ["Cl", "1c", 0.5, 0.5, 0]], "relaxed_in": "r²SCAN+rVV10", "starting_structure": "a calculated one from the Alexandria database"}, "values": {"electron_mass_mₑ": 0.2, "electron_masses_by_direction_mₑ": {"in the ab plane": 0.14, "along c": 1.1}, "electron_density_of_states_mass_mₑ": 0.62, "effective_density_of_conduction_states_at_300_K_per_cm3": 1.2e+19, "conduction_bottom_at": "A", "distance_to_the_next_conduction_band_eV": 0.0, "hole_mass_mₑ": 0.17, "hole_masses_by_direction_mₑ": {"in the ab plane": 0.14, "along c": 0.26}, "hole_density_of_states_mass_mₑ": 0.16, "effective_density_of_valence_states_at_300_K_per_cm3": 1.7e+18, "valence_top_at": "A", "distance_to_the_next_valence_band_eV": 1.17}, "ground_state": {"method": "r²SCAN+rVV10", "program": "dft", "energy_above_hull_meV_per_atom": 56, "magnetic_order": "none"}, "notes_on_the_results": {"notes": ["Two bands meet at the conduction bottom, to within 5 meV."], "on_the_method": {"known_error": "Spin–orbit coupling takes much of this crystal's gap, so these masses can be far off, which our tests don't cover."}}, "run_times": {"this_property": ["r²SCAN+rVV10 single point with band energies, 3 runs (5 atoms, 48 k-points): from 6 s (bands at 1 k-point) to 20 s (bands at 104 k-points) on 4 vCPUs (Intel Xeon), summing to 42 s.", "r²SCAN+rVV10 single point with band energies, 4 runs (5 atoms, 48 k-points): from 4 s (bands at 246 k-points) to 9 s (bands at 252 k-points) on 16 vCPUs, summing to 25 s.", "BoltzTraP2, band interpolation and Boltzmann transport (5 atoms, 3 bands, 614 irreducible k-points): 13 s on 4 vCPUs (AMD EPYC).", "Together these used 10 vCPU-minutes."]}}